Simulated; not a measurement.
{"formula": "CaHfTi2O7", "space_group": "P-1", "property": "point defect", "of": {"defect": "Hf vacancy", "site": ["Hf", "2i", 0.2544, 0.9989, 0.4756]}, "method": {"name": "HSE06 supercell at one k-point, with the atoms held where r²SCAN left them after a search in PBEsol, and corrected for its size", "program": "VASP 6.6.1, with our DFT code for the band gap and the permittivities, and pydefect 0.10.1 for the correction"}, "notes": ["The remaining notes are on the crystal's structure and ground state.", "In a wide-gap oxide of Ti, V, Nb, Ta, Mo or W, the gap in r²SCAN is typically 0 to 15% below the measured edge of absorption, by our tests."], "caution": "Some of these results are doubtful; see the notes after them.", "structure": {"cell": {"a": 7.188, "b": 7.216, "c": 11.335, "alpha": 81.03, "beta": 80.87, "gamma": 60.64}, "sites": [["Ca", "2i", 0.0002, 0.2451, 0.0095], ["Ca", "2i", 0.2527, 0.4995, 0.4998], ["Hf", "2i", 0.2544, 0.9989, 0.4756], ["Hf", "2i", 0.4993, 0.7551, 0.9739], ["Ti", "2i", 0.0838, 0.4774, 0.2531], ["Ti", "2i", 0.1272, 0.8768, 0.2454], ["Ti", "2i", 0.3589, 0.6341, 0.7475], ["Ti", "2i", 0.374, 0.1287, 0.7515], ["O", "2i", 0.0381, 0.882, 0.4178], ["O", "2i", 0.0666, 0.2226, 0.7858], ["O", "2i", 0.0775, 0.838, 0.7825], ["O", "2i", 0.1111, 0.3256, 0.4015], ["O", "2i", 0.1655, 0.3927, 0.1032], ["O", "2i", 0.2111, 0.8764, 0.0706], ["O", "2i", 0.2444, 0.4458, 0.7219], ["O", "2i", 0.2991, 0.5553, 0.2784], ["O", "2i", 0.3397, 0.9248, 0.2933], ["O", "2i", 0.3774, 0.1166, 0.5823], ["O", "2i", 0.3798, 0.705, 0.5734], ["O", "2i", 0.3808, 0.1247, 0.9207], ["O", "2i", 0.3841, 0.5344, 0.9163], ["O", "2i", 0.4438, 0.8353, 0.792]], "relaxed_in": "r²SCAN", "starting_structure": "a guess, made by putting other elements into another crystal's structure, and relaxing or resizing it with learned potentials"}, "values": {"stable_charges": null, "transition_levels": null}, "ground_state": {"method": "r²SCAN", "program": "our DFT code", "energy_above_hull_meV_per_atom": 0, "magnetic_order": "none"}, "notes_on_the_results": {"notes": ["Charges from +4 to −4 were calculated, in a supercell of 132 atoms whose images lie 12.4 Å apart. There, at one mean-value k-point, away from Γ, VASP relaxed 90 defect structures with PBEsol, and then, with r²SCAN, the best at each charge that the defect held. A relaxation stops, often at its first step in the second functional, once it is predicted to gain under 4 meV more in the first or 8 meV in the second, and that gain is counted. One that runs out of steps may have up to 50 meV left. The size correction (after Kumagai and Oba) uses a static permittivity of 37 to 56 by axis. Of two sites it is on the one that is lowest at a charge of −4, by 0.05 eV in PBEsol. Its other charges were started only there, and on another site its levels may differ.", "VASP then ran HSE06 on ten of the defect's structures and on the perfect cell, with the atoms held. Those are the states that were stable in r²SCAN or might become so, and the hybrid hasn't tested any other charge. The valence-band top is the perfect cell's highest level, moved by r²SCAN's step from its k-point to the true top, and the gap of 4.6 eV is HSE06's by our DFT code. These values leave out spin–orbit coupling, which hardly changes the ground state's gap.", "Its levels in HSE06 aren't settled, since not every run finished soundly.", "Counting from the valence-band top, the study from r²SCAN's energies, in the same gap, has (+4/+3) at 0.65 eV; (+3/+1) at 1.04 eV; (+1/0) at 1.52 eV; (0/−4) at 1.99 eV. Not all of that study's levels are settled.", "These further numbers aren't settled. By HSE06's own states, at +3, +2, +1, 0, −1, −2, −3 and −4, (+3/+1) lies 1.23 eV above the valence-band top, (+1/0) lies 1.52 eV above the valence-band top, the metastable (−3/−4) lies 1.52 eV above the valence-band top and (0/−4) lies 2.12 eV above the valence-band top."], "on_the_method": {"known_error": "This sort of defect wasn't checked systematically, but donors' levels deeper than 0.1 eV were 0.3 eV from measured ones on average, and anion vacancies' 0.5 eV."}}, "run_times": {"this_property": ["Our DFT code, r²SCAN single point (44 atoms, 24 k-points): 7 s on 16 vCPUs (AMD EPYC).", "Our DFT code, HSE06 single point with band energies (44 atoms, 12 k-points, bands at 5 k-points): 4.2 min on 16 vCPUs (AMD EPYC).", "Our DFT code, r²SCAN single point with band energies (44 atoms, 48 k-points, bands at 4 k-points): 13 s on 16 vCPUs (AMD EPYC).", "Our DFT code, r²SCAN DFPT Γ-point phonons, permittivity and Born charges with their ground state (44 atoms, 24 k-points, further k-points of its own for the field's response): 12 min on 16 vCPUs (Intel Xeon).", "pydefect, finite-size charge corrections, 99 runs: 2 to 4 s each on 4 vCPUs, summing to 3.8 min.", "Its runs, timed or not, include those on the perfect crystal, and the semilocal search for the defect's structures."]}}